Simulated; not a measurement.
{"formula": "CuHgSeBr", "space_group": "Pmma", "property": "point defect", "of": {"defect": "Mg on Cu's site"}, "method": {"name": "HSE06 supercell at one k-point, with the atoms held where r²SCAN+rVV10 left them after a search in PBEsol, and corrected for its size", "program": "VASP 6.6.1, with our DFT code for the band gap and the permittivities, and pydefect 0.10.1 for the correction"}, "notes": ["Charges from +1 to −1 were calculated, in a supercell of 48 atoms whose images lie 9.6 Å apart. There, at one mean-value k-point, away from Γ, VASP relaxed eleven defect structures with PBEsol, and then, with r²SCAN+rVV10, the best at each charge that the defect held. A relaxation stops, often at its first step in the second functional, once it is predicted to gain under 4 meV more in the first or 8 meV in the second, and that gain is counted. One that runs out of steps may have up to 50 meV left. The size correction (after Kumagai and Oba) uses a static permittivity of 9.1 to 13.5 by axis.", "VASP then ran HSE06 on three of the defect's structures and on the perfect cell, with the atoms held. Those are the states that were stable in r²SCAN or might become so, and the hybrid hasn't tested any other charge. The valence-band top is the perfect cell's highest level, moved by r²SCAN's step from its k-point to the true top, and the gap of 1.8 eV is HSE06's by our DFT code. These values leave out spin–orbit coupling, which hardly changes the ground state's gap.", "This Mg has its usual valence at a charge of +1, so at −1 the last electrons may be trapped on the host's atoms beside it, or lie in its own 3s shell. Only the nearest neighbours are listed, so longer bonds may be left out.", "The remaining notes are on the crystal's structure and ground state.", "r²SCAN binds monovalent Cu in halides too weakly against divalent Cu and the metal, by 0.3 to 0.5 eV for each Cu atom in our tests against measurement. So it makes the real CuCl, CuBr and CuI unstable, and halides with less Cu too stable.", "r²SCAN+rVV10 puts Cu's and Ag's filled d levels too high, so such a compound's gap is typically 0.6 to 1.1 eV too narrow, and can close."], "structure": {"cell": {"a": 9.883, "b": 4.264, "c": 9.631}, "sites": [["Cu", "4i", 0.1109, 0, 0.279], ["Hg", "2b", 0, 0.5, 0], ["Hg", "2f", 0.25, 0.5, 0.7152], ["Se", "4j", -0.004, 0.5, 0.7399], ["Br", "2e", 0.25, 0, 0.0486], ["Br", "2e", 0.25, 0, 0.4878]], "relaxed_in": "r²SCAN+rVV10", "starting_structure": "a measured one from the Crystallography Open Database"}, "values": {"host_band_gap_eV": 1.82, "stable_charges": [1, -1], "transition_levels": [{"charges": "+1/-1", "above_valence_band_eV": 1.64, "below_conduction_band_eV": 0.18}]}, "ground_state": {"method": "r²SCAN+rVV10", "program": "our DFT code", "energy_above_hull_meV_per_atom": 23, "magnetic_order": "none"}, "notes_on_the_results": {"notes": ["As the Fermi level rises through the gap, the defect's charge goes from +1 to −1. (+1/−1) lies 1.64 eV above the valence-band top and 0.18 eV below the conduction-band bottom. It takes more than one electron at once (negative U), and there the charge 0 lies 0.14 eV higher by a hydrogen-like estimate.", "Counting from the valence-band top, the study from r²SCAN+rVV10's energies, in the same gap, has (+1/−1) at 1.50 eV.", "At a charge of +1, it has 2 Br at 2.47 to 2.55 Å and 2 Se at 2.54 Å, where Cu had 2 Se at 2.39 Å, 2 Br at 2.44 to 2.61 Å and 1 Cu at 2.75 Å (of which 1 Cu is now 3.02 Å away). At a charge of −1, it has 2 Br at 2.52 to 2.56 Å, 2 Se at 2.57 Å and 1 Cu at 2.95 Å, where Cu had 2 Se at 2.39 Å, 2 Br at 2.44 to 2.61 Å and 1 Cu at 2.75 Å, and lies 0.4 Å off the site, and 2 Hg atoms have moved 0.8 to 0.9 Å off their sites."], "on_the_method": {"known_error": "Twenty donors' levels were 0.13 eV from measured ones on average, but the eight deeper than 0.1 eV were 0.3 off and the worst 1.2."}}, "run_times": {"this_property": ["Our DFT code, r²SCAN single point, 2 runs (16 atoms): 16 s (24 k-points) and 31 s (108 k-points) on 4 vCPUs (AMD EPYC).", "Our DFT code, r²SCAN single point with band energies (16 atoms, 72 k-points, bands at 81 k-points): 34 s on 16 vCPUs (AMD EPYC).", "Our DFT code, r²SCAN single point with band energies (16 atoms, 72 k-points, bands at 4 k-points): 26 s on 4 vCPUs (AMD EPYC).", "Our DFT code, HSE06 single point with band energies (16 atoms, 63 k-points, bands at 2 k-points): 2.1 min on 32 vCPUs (AMD EPYC).", "Our DFT code, r²SCAN single point with band energies (16 atoms, 63 k-points, bands at 4 k-points): 15 s on 4 vCPUs (AMD EPYC).", "Our DFT code, r²SCAN DFPT Γ-point phonons, permittivity and Born charges with their ground state (16 atoms, 72 k-points, further k-points of its own for the field's response): 3.1 min on 16 vCPUs (AMD EPYC).", "pydefect, finite-size charge corrections, 12 runs: 2 s each on 4 vCPUs (AMD EPYC), summing to 24 s.", "Its runs, timed or not, include those on the perfect crystal, and the semilocal search for the defect's structures."]}}